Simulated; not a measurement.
{"formula": "Ag5CdCl12", "space_group": "P-1", "property": "refractive index and optical absorption", "method": {"name": "r²SCAN+rVV10 by independent particles, moved to HSE06's gap, without excitons, local fields, phonons or spin–orbit coupling", "program": "dft", "known_error": "We have no test on magnets, and in our tests on 54 other crystals with direct gaps over 1.2 eV, it missed the refractive index measured below the gap by 3% on average."}, "notes": ["The onsets share the error of HSE06's gap. We have no test on such magnets, and in our tests on 44 magnetic insulators of 3d metals HSE06 missed the measured gap by 0.7 eV on average.", "The remaining notes are on the crystal's structure and ground state.", "Without a U, the gap in r²SCAN+rVV10 of a compound with moments on an open d shell can be several times too narrow.", "r²SCAN+rVV10 can choose the wrong magnetic order, or give one to a crystal that really has none."], "caution": "Some of these results are doubtful; see the notes after them.", "values": {"refractive_index_at_long_wavelengths": 2.38, "electronic_permittivity": 5.69, "refractive_index_at_589_nm": 2.43, "refractive_index_at_589_nm_by_polarisation": {"at 24° from b": 2.09, "at 35° from a": 2.35, "at 17° from c": 2.79}, "birefringence_at_long_wavelengths": 0.808, "birefringence_at_589_nm": 0.696, "abbe_number": null, "onset_of_direct_absorption_at_1_per_μm_eV": 1.44, "onset_above_band_gap_eV": 0.02, "onset_of_direct_absorption_at_10_per_μm_eV": 1.6, "direct_absorption_at_589_nm_per_μm": 7.9, "efficiency_of_an_ideal_solar_cell_0.5_μm_thick_by_direct_absorption_percent": 32.1}, "structure": {"cell": {"a": 6.458, "b": 6.444, "c": 11.622, "alpha": 85.48, "beta": 101.15, "gamma": 113.9}, "sites": [["Ag", "1a", 0, 0, 0], ["Ag", "2i", 0.1668, 0.3333, 0.5], ["Ag", "2i", 0.3331, 0.6683, 0.002], ["Cd", "1f", 0.5, 0, 0.5], ["Cl", "2i", 0.0031, 0.7105, 0.8736], ["Cl", "2i", 0.1094, 0.6511, 0.3811], ["Cl", "2i", 0.2383, 0.0404, 0.6294], ["Cl", "2i", 0.3339, 0.9572, 0.1283], ["Cl", "2i", 0.3316, 0.3787, 0.8749], ["Cl", "2i", 0.4152, 0.3084, 0.3707]], "relaxed_in": "r²SCAN+rVV10", "starting_structure": "a calculated one from the Alexandria database"}, "ground_state": {"method": "r²SCAN+rVV10", "program": "dft", "energy_above_hull_meV_per_atom": 16, "magnetic_order": "antiferromagnetic"}, "notes_on_the_results": {"notes": ["Every transition is moved up by 0.98 eV, which makes the least direct gap 1.44 eV, as in HSE06. That is also its band gap, to within 0.02 eV. The calculated cell, of 36 atoms, is nearly 6 copies of a smaller one, whose bands it folds together, so the least direct gap here may be an indirect gap of that smaller cell.", "The transition across r²SCAN+rVV10's least direct gap is forbidden or nearly so: its Kane energy 2|p|²/m is under 0.01 eV. The first transition at that point whose mean Kane energy is 1 eV or more lies 1.94 eV higher.", "Some polarisation reaches 1 per μm at 1.44 eV, and at 1.64 eV all of them do, a spread of 0.19 eV. The first polarisation lies at 32° from a and the last at 56° from a, 83° apart.", "Up to 8 eV, the mean ε₂, smoothed by 0.1 eV, has peaks of 6.2 at 1.7 eV, 3.0 at 2.3 eV and 6.0 at 3.4 eV.", "Light of 589 nm lies above the direct gap, so the index there is the real part of a complex one, which we haven't tested and which can change fast with the wavelength. The mean index rises by 0.7140 from 656 to 486 nm, for an Abbe number of 2.0, which doesn't count, since the crystal absorbs at or near those wavelengths.", "Sunlight (AM1.5G) offers 31.9 mA/cm² above the band gap of 1.42 eV, of which a film 500 nm thick on a mirror, with no reflection at its front, absorbs 30.9. With only the radiative loss of a perfect absorber with that gap, a film's efficiency would be 32.1%. That is as uncertain as the absorption near the edge.", "The shift exceeds the gap that it corrects, so the strength of the absorption near the edge is uncertain. Where that absorption is strong, the index is uncertain too, even at long wavelengths. In a magnet one shift for all transitions is crude, and those within an ion's own shell, which colour many such crystals, are missing. Local fields would lower the index and the absorption most for light polarised perpendicular to its layers. In our tests on four layered semiconductors, that index less the one within the layers was 0.2 to 0.6 too high, so a large birefringence may be half the real one, and a small one many times too small or of the wrong sign.", "The remaining notes are on the crystal's structure and ground state.", "A non-collinear magnetic order, of which none was calculated, is likely to be lower."]}, "run_times": {"this_property": ["HSE06 single point with band energies (36 atoms, 8 k-points, bands at 8 k-points, spin-polarised): 1.8 min on 32 vCPUs (Intel Xeon).", "r²SCAN+rVV10 single point with independent-particle optics (36 atoms, 54 k-points, 358 bands, k·p interpolation between the k-points, spin-polarised): 3.6 min on 16 vCPUs (AMD EPYC).", "r²SCAN+rVV10 single point with independent-particle optics (36 atoms, 54 k-points, 1 k-point for the optics, 45 empty bands, spin-polarised): 2.6 min on 16 vCPUs (Intel Xeon).", "Together these used 2.6 vCPU-hours."]}}